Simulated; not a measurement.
{"formula": "BaPd2Si4", "space_group": "I4/mmm", "property": "orbital make-up of the electronic states", "method": {"name": "r²SCAN, with Löwdin's projections of the states", "program": "our DFT code", "known_error": "In our tests on 61 crystals, our DFT code and VASP agreed within 0.05 eV on a centre and 1 point on a share nine times in ten, but another choice of orbitals often changes a share by 10 to 60% of itself, and typically moves a centre by 0.1 eV, or by 0.3 for an early metal's d and 0.7 for a metal's p."}, "notes": ["Our DFT code projects the states on free atoms' orbitals, made orthogonal by Löwdin's method, and our own script averages over energy, so counts and shares are approximate.", "A shell's centre is the mean energy of the middle 80% of its filled states, over all its element's atoms, and its marks are the means around their 10% and 90% points. Its count includes its share of the bonds, so a formally empty shell has one too.", "Energies are from the Fermi level, and states are counted down to −12 eV, or −17 for Ba 5p and Si 3p. A shell may have gaps between its marks, so its centre is a mean and needn't be a level. Weight in a distant band can pull a mark far out, and the centre too.", "Densities of states are of both spins, and are converged to about 5%, except beside narrow peaks and in dips. Those at the Fermi level are averaged over about 0.1 eV, so beside a steep edge they take in its tail.", "The rest of the states lies in shells that aren't named, such as most elements' outer s, or in no orbital, as between the atoms. Most metals' empty p shells aren't projected on, so their neighbours' counts and shares take in part of that weight.", "The empty d shell of Ba is projected on for the shares, and not for the counts.", "The d shell of Ba is wide enough to take in part of the neighbours' states, so its weight at the Fermi level can be too high.", "These states are calculated without spin–orbit coupling, which would split Ba 5p."], "values": {"filled_shells": {"Ba 5p": {"electrons_per_atom": 6.0, "centre_eV": -13.45, "lower_mark_eV": -13.7, "upper_mark_eV": -12.6}, "Pd 4d": {"electrons_per_atom": 9.3, "centre_eV": -4.04, "lower_mark_eV": -5.7, "upper_mark_eV": -2.4}, "Si 3p": {"electrons_per_atom": 2.9, "centre_eV": -3.27, "lower_mark_eV": -7.6, "upper_mark_eV": -0.6}}, "states_at_the_fermi_level_per_eV_per_atom": 0.55, "mean_states_per_eV_per_atom_in_ranges_from_the_fermi_level": {"−1.5 to 0 eV": 0.47, "−0.3 to 0 eV": 0.54, "0 to 0.3 eV": 0.48, "0 to 1.5 eV": 0.37}, "shares_at_the_fermi_level_percent": {"Si 3p": 57, "Pd 4d": 16, "Ba 5d": 11, "the rest": 17}, "states_at_the_fermi_level_per_eV_per_atom_of_its_element": {"Ba 5d": 0.42, "Pd 4d": 0.3, "Si 3p": 0.54}}, "structure": {"cell": {"a": 7.001, "c": 6.084}, "sites": [["Ba", "2a", 0, 0, 0], ["Pd", "4d", 0, 0.5, 0.25], ["Si", "8j", 0.2602, 0.5, 0]], "relaxed_in": "r²SCAN", "starting_structure": "a calculated one from the Alexandria database"}, "ground_state": {"method": "r²SCAN", "program": "our DFT code", "energy_above_hull_meV_per_atom": 95, "magnetic_order": "none"}, "notes_on_the_results": {"notes": ["Within 1.5 eV of the Fermi level the density of states, per eV and atom and averaged over about 0.1 eV, is highest (0.83) at −1.45 eV. It stays above half of that from −1.68 to −1.18 eV, which reaches beyond those 1.5 eV. Within 1.5 eV of the Fermi level it is lowest (0.30) at +0.65 eV."]}, "run_times": {"this_property": ["Our DFT code, r²SCAN single point with density of states, 2 runs (7 atoms, 8×8×8 k-mesh, 14×14×14 k-mesh for the density of states): 11 to 13 s each on 16 vCPUs.", "Of these, the runs added for the analysis of the shells (methods run: r²SCAN) used 2.9 vCPU-minutes.", "Of these, the runs added for the analysis of the Fermi level (methods run: r²SCAN) used 3.5 vCPU-minutes.", "A calculation may also rest on runs that weren't added for it."]}}